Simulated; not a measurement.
{"formula": "Li4UO5", "space_group": "I4/m", "property": "Seebeck coefficient against doping and temperature", "of": {"carriers": "holes"}, "method": {"name": "Boltzmann equation at a constant relaxation time, on HSE06's bands with spin–orbit coupling, as our own script fitted them to its levels and r²SCAN's", "program": "The DFT code and BoltzTraP2 26.3.1", "known_error": "In our only tests with gaps over 1 eV in r²SCAN, on three oxides and TiCoSb, whose gaps reach 2.2 eV, it fell short of all 14 measured coefficients, typically by a third."}, "notes": ["BoltzTraP2 interpolated the bands from 146 k-points that symmetry leaves distinct, and misses further points near the edges by about 1 meV.", "Each mass is that of one parabolic band with as many holes and the same conductivity or Seebeck coefficient.", "The values without an axis are for grains of all orientations side by side.", "While one sign of carrier conducts, the coefficient depends on how the relaxation time changes with energy, and not on its length. The second set of values has scattering in proportion to the density of states, which in doped crystals missed measurements by more, nearly always falling short, and sometimes had the wrong sign.", "Doping only moves the Fermi level in the static crystal's bands, which is crude at 10²¹ per cm³. Phonon drag and polarons are left out, and whether the crystal can be so doped or so heated isn't calculated.", "The remaining notes are on the crystal's structure and ground state.", "Where empty 5f levels set the gap, that in r²SCAN can be far narrower than a hybrid functional's, and we haven't tested it against measurement.", "With spin–orbit coupling a gap in r²SCAN is usually too narrow, so it needn't be nearer the real one than the gap without."], "caution": "Some of these results are doubtful; see the notes after them.", "values": {"net_doping_per_cm3": [1e+18, 1e+19, 1e+20, 1e+21], "seebeck_coefficient_microvolt_per_K": {"300 K": [656, 459, 274, 139], "600 K": [780, 582, 385, 199], "900 K": [826, 628, 430, 236]}, "seebeck_coefficient_with_scattering_by_density_of_states_microvolt_per_K": {"300 K": [549, 352, 165, 44], "600 K": [684, 486, 292, 133], "900 K": [762, 564, 368, 189]}, "seebeck_coefficient_by_axis_microvolt_per_K": {"a": {"300 K": [617, 420, 231, 88], "600 K": [727, 529, 333, 151], "900 K": [784, 586, 389, 199]}, "c": {"300 K": [752, 555, 365, 186], "600 K": [827, 629, 430, 230], "900 K": [852, 654, 455, 254]}}, "conductivity_over_relaxation_time_1e18_per_ohm_m_s": {"300 K": [0.011, 0.11, 1.0, 8.9], "600 K": [0.0082, 0.082, 0.81, 7.5], "900 K": [0.0069, 0.069, 0.69, 6.5]}, "conductivity_over_relaxation_time_by_axis_1e18_per_ohm_m_s": {"a": {"300 K": [0.012, 0.11, 1.1, 6.4], "600 K": [0.0058, 0.058, 0.56, 4.3], "900 K": [0.0039, 0.039, 0.38, 3.3]}, "c": {"300 K": [0.0094, 0.095, 1.0, 14], "600 K": [0.013, 0.13, 1.3, 14], "900 K": [0.013, 0.13, 1.3, 13]}}, "fermi_level_below_the_valence_band_top_eV": {"300 K": [-0.12, -0.06, 0.0, 0.09], "600 K": [-0.33, -0.21, -0.09, 0.05], "900 K": [-0.55, -0.38, -0.2, 0.0]}, "conductivity_mass_in_electron_masses": {"300 K": [2.6, 2.6, 2.7, 3.2], "600 K": [3.4, 3.4, 3.5, 3.8], "900 K": [4.1, 4.1, 4.1, 4.3]}, "seebeck_mass_in_electron_masses": {"300 K": [3.5, 3.6, 3.8, 5.5], "600 K": [4.6, 4.6, 4.6, 4.8], "900 K": [4.4, 4.4, 4.4, 4.3]}, "highest_power_factor_over_relaxation_time_1e10_W_per_m_K2_s": {"300 K": 17, "600 K": 30, "900 K": 36}, "doping_at_that_power_factor_per_cm3": {"300 K": 1e+21, "600 K": 1e+21, "900 K": 1e+21}, "seebeck_coefficient_at_that_power_factor_microvolt_per_K": {"300 K": 139, "600 K": 199, "900 K": 236}, "gap_of_these_bands_eV": 3.62}, "structure": {"cell": {"a": 6.689, "c": 4.44}, "sites": [["Li", "8h", 0.1854, 0.4191, 0], ["U", "2a", 0, 0, 0], ["O", "2b", 0, 0, 0.5], ["O", "8h", 0.0868, 0.7112, 0]], "relaxed_in": "r²SCAN", "starting_structure": "a calculated one from the Materials Project"}, "ground_state": {"method": "r²SCAN", "program": "dft", "energy_above_hull_meV_per_atom": 0, "magnetic_order": "none"}, "notes_on_the_results": {"notes": ["The bands are r²SCAN's, corrected by a fit to HSE06's own levels at 57 k-points. Near the edges the fit misses a point that is left out of it by about 2 meV, on average.", "The bands have a gap of 3.62 eV, against a gap of 1.94 eV in r²SCAN with spin–orbit coupling. HSE06 places f bands only roughly, so these results would be unreliable if the narrow f bands of U lay near a band edge, which this calculation doesn't tell.", "Within 0.3 eV of their top, the valence bands have maxima at the zone-boundary point k = (1, 0, 0) (one valley), at Γ (one valley, 0.06 eV lower) and at the zone-boundary point k = (0.5, 0.5, 0) (2 valleys, 0.09 eV lower). Here k is in the reciprocal axes of the conventional cell. Valleys with a barrier of under 15 meV between them count as one.", "The highest power factor is sought among the dopings of 10¹⁷ to 10²¹ per cm³ that give the coefficient the carriers' own sign, and leave the Fermi level within 0.5 eV of the gap. At 300, 600 and 900 K it is still rising at one of those limits.", "The remaining notes are on the crystal's structure and ground state.", "Learned potentials relaxed some other structures of this formula and put them higher, and DFT didn't calculate them, so one may still be lower."]}, "run_times": {"this_property": ["r²SCAN+SOC single point with band energies, 3 runs (10 atoms, 96 k-points): from 6 s (bands at 61 k-points) to 10 s (bands at 70 k-points) on 16 vCPUs (AMD EPYC), summing to 23 s.", "r²SCAN+SOC single point with band energies, 2 runs (10 atoms, 96 k-points): 10 s (bands at 3 k-points) and 13 s (bands at 9 k-points) on 4 vCPUs (AMD EPYC).", "Gaussian-process model of a hybrid's correction to the bands, 3 runs: 2 s each on 4 vCPUs (Intel Xeon), summing to 6 s.", "HSE06+SOC single point with band energies, 2 runs (10 atoms, 45 k-points, light settings): 4.1 min (bands at 20 k-points) and 5.5 min (bands at 28 k-points) on 16 vCPUs (AMD EPYC).", "BoltzTraP2, band interpolation and Boltzmann transport (10 atoms, 8 bands, 146 irreducible k-points): 7 s on 4 vCPUs (Intel Xeon).", "BoltzTraP2, band interpolation and search for valleys (10 atoms, 8 bands, 146 irreducible k-points): 3 s on 4 vCPUs (Intel Xeon).", "Together these used 2.7 vCPU-hours."]}}